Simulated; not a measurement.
{"step": "CH3CH(CH3)OH* → CH3C(CH3)OH* + H*", "covered_by": "Me-amd*, 4 in the cell, or 2.5 a nm²", "abbreviations": {"Me-amd": "N,N'-dimethylacetamidinate, C4H9N2"}, "face": "Rh(111)", "about": "Part of a network of reactions for the thermal atomic layer deposition of Rh on itself. The slab was cut from the crystal at rev-vdW-DF2's lattice (a = 3.811 Å), and is 6.6 Å thick, with its lowest 50% of atoms held. In rev-vdW-DF2's tests of this slab with Cl, CO and an adatom, a finer k-mesh than the energies' moved an energy of adsorption by up to 0.01 eV (0.6%), a wider cell (where the site was the same) by 0.04 eV (2.1%), and more held layers by 0.06 eV (3.0%), where the percentages are of those energies' mean size. The clean slab has no moment in rev-vdW-DF2, but r²SCAN+rVV10 has a magnetic state that is 3 meV an atom lower, which isn't used.", "method": "Plane-wave PAW DFT in our DFT code. rev-vdW-DF2 made the structures and vibrations, from starts that learned potentials proposed, and r²SCAN+rVV10, optB88-vdW and RPBE are single points on those structures. optB88-vdW is close kin to rev-vdW-DF2, so their agreement shows little. RPBE has no dispersion, so it binds large fragments too weakly, to the slab and to each other. A star marks what is adsorbed. Energies are electronic, with no zero-point energy unless they say so. PET-MAD ran with D3 dispersion. The slab is Rh100, with its lowest 50 atoms held, in a cell of 1.57 nm² by 25 Å, with a dipole correction. Its k-mesh is 2×2 shifted for structures and 3×3 for energies, which are extrapolated from a Gaussian smearing of 0.2 eV. Each energy had a search for lower electronic states. rev-vdW-DF2's also tested for a magnet, and the other methods have spin only where it found one. In a bond or a structure the slab's atoms are marked (s) and the layer's (l), and z is from the slab's highest atom under the layer alone. Atoms count as bonded within 1.22 times the sum of their covalent radii plus 0.1 Å, and hollows of different stacking aren't told apart. Wavenumbers are with the slab held still, so by the reduced mass the stretch of a bond to one of its atoms is too low, by up to about half where that atom is much the lighter. The layer is held still too, so the stretch of a heavy atom's bond to one of its light atoms can be several times too low. The layer's copies are spectators, and whatever the equation names is added to them. Every structure has that same count, which stay whole on the slab but are arranged anew, and its energy is taken against the layer alone, as its own search arranged it, which needn't be the lowest way. What is added can squeeze the spectators into the rest of a small cell, which can cost more than on a wide face at this coverage. Only a metal atom that is added, bare or in a complex, may bond to spectators, and not if one of its ligands is their like. Any other bond to one counts as another species, and so as another step. Whether such a layer would form, or last at a process's temperature, isn't tested here. Each reactant and product is at its lowest found, in a cell of its own with the whole layer.", "the_layer_alone_in_rev-vdW-DF2": {"copies_by_their_bonds": {"N to 1 Rh (×2)": 4}}, "search": "The learned potential PET-MAD began 18 scans and 40 guesses with the bonds half made, tried tops in 112 further arrangements of the spectators, and refined the lowest. DFT tried 3 of its lowest paths, and a lower one may exist. Moves between sites, of the spectators too, are taken to be faster than the step.", "known_errors": ["Against 15 barriers of small molecules on Ru, Rh, Ir and NiAl, derived from measurements (three are those of functionals that match molecular beams, one of them RPBE), the mean absolute error was 0.41 eV (46% of the mean size) in rev-vdW-DF2, 0.50 (55%) in r²SCAN+rVV10, 0.35 (39%) in optB88-vdW and 0.16 (18%) in RPBE. On average rev-vdW-DF2 put the 7 from the gas 0.56 eV (77%) too low, the 5 splittings on the surface 0.29 eV (31%) too low and the 3 recombinations 0.28 eV (22%) too high. In rev-vdW-DF2, 29 differences between them of over 0.2 eV (0.87 on average) were 58% off, and 86% had the right sign. So rev-vdW-DF2 missed our pass mark (0.2 eV and 25%, with differences under 50% off and 85% right in sign). RPBE met it. Trends between faces are barely tested. No measured case had a halogen, a precursor or a large ligand, or was on Mo or a silicide.", "That check is of clean faces. Among spectators only two values were checked, water's binding among O on Ru and CO's barrier to burning among O on Rh (with 0.44 of a layer, against the measured 0.5), and the mean absolute error was 0.18 eV (20% of the mean size) in rev-vdW-DF2, 0.33 (37%) in r²SCAN+rVV10, 0.18 (21%) in optB88-vdW and 0.27 (30%) in RPBE. These are too few for a pass.", "A lower arrangement may exist. A fragment that is no step's reactant has seldom had such a start.", "Of 161 random states and tops on covered faces, a search twice as long from another seed found one lower by over 0.1 eV for 29 (18%), by 1.12 eV at most, and only a higher one for 25. It found one for 1 of the 2 that had none.", "In 14 random cases with no spin in the narrower cells, VASP's r²SCAN+rVV10 gave the saddles' heights over their two ends within 0.008 eV of this program's on average (1.0% of their mean size), and 0.04 eV at worst."], "outcome": "The top is a saddle that was converged on DFT's forces, with a negative curvature along its mode. DFT relaxations from its two sides gave the structures before and after it. Those could stop at 0.05 eV/Å, so either may be a shelf and no true minimum.", "top_above_the_reactants_eV": {"covered": {"rev-vdW-DF2": 1.08, "r²SCAN+rVV10": 0.97, "optB88-vdW": 1.19, "RPBE": 1.83, "range": "0.86 eV, 68% of their mean size (0.22 eV without RPBE)"}, "clean": {"rev-vdW-DF2": 0.79, "r²SCAN+rVV10": 0.76, "optB88-vdW": 0.88, "RPBE": 1.1}}, "top_above_the_free_molecule_eV": {"covered": {"rev-vdW-DF2": 0.25, "r²SCAN+rVV10": 0.03, "optB88-vdW": 0.17, "RPBE": 2.19, "range": "2.16 eV, 327% of their mean size (0.22 eV without RPBE)", "signs": "too near zero to tell"}, "clean": {"rev-vdW-DF2": -0.04, "r²SCAN+rVV10": -0.27, "optB88-vdW": -0.02, "RPBE": 1.16}}, "rise_of_the_top_from_the_clean_face_eV": {"rev-vdW-DF2": 0.28, "r²SCAN+rVV10": 0.3, "optB88-vdW": 0.19, "RPBE": 1.03, "range": "0.84 eV, 187% of their mean size (0.11 eV without RPBE)", "signs": "agree"}, "rates": {"about": "By transition-state theory, at kT/h over the highest in free energy of the top and the two sides, with no tunnelling, diffusion or count of equivalent paths. Where two fragments meet, a constant is per site, and is to be multiplied by both coverages. The adsorbate's atoms vibrate harmonically on a rigid slab, with imaginary modes and those under 50 cm⁻¹ raised to that, which understates the entropy of what is loosely bound. They leave out the layer's own vibrations and the entropy of its arrangements. The products apart have no energy here, so no rise to them is counted.", "°C": [200, 300, 400], "forward": {"rev-vdW-DF2_zero_point_change_to_the_top_eV": -0.18, "rev-vdW-DF2_prefactor_over_the_top_at_300_°C_per_s": "1.5e+12", "log10_rate_constant_per_s": {"rev-vdW-DF2": [2.6, 4.3, 5.6], "r²SCAN+rVV10": [3.7, 5.3, 6.4], "optB88-vdW": [1.5, 3.4, 4.8], "RPBE": [-5.4, -2.2, 0.0], "range": [9.1, 7.5, 6.4], "range_without_RPBE": [2.2, 1.9, 1.6]}}, "from_the_gas": {"about": "Of an ideal gas that is trapped at every collision, and then either leaves or takes this step, on 15 sites a nm². It assumes a free way to where the path begins, which may be a ready hole in the layer, so the real chance may be orders of magnitude lower.", "collisions_per_site_and_s_at_10_Pa": [10000.0, 9500.0, 8700.0], "log10_chance_per_collision_if_the_way_in_is_free": {"rev-vdW-DF2": [-5.5, -5.2, -4.9], "r²SCAN+rVV10": [-3.2, -3.3, -3.3], "optB88-vdW": [-4.7, -4.5, -4.4], "RPBE": [-26.3, -22.3, -19.5], "range": [23.1, 19.0, 16.2], "range_without_RPBE": [2.3, 1.9, 1.6]}}}, "in_rev-vdW-DF2": {"apart": {"CH3CH(CH3)OH*": "no bond to the slab", "H*": "H to 3 Rh"}, "along_the_path": {"before": {"eV_against_the_top_on_the_structures_mesh": -1.0, "parting_C5–H6_Å": 1.11, "bonded": "no bond to the slab"}, "top": {"eV_against_the_top_on_the_structures_mesh": 0.0, "parting_C5–H6_Å": 1.59, "bonded": "C to 1 Rh; H to 1 Rh"}, "after": {"eV_against_the_top_on_the_structures_mesh": -0.54, "parting_C5–H6_Å": 2.35, "bonded": "C to 1 Rh; H to 3 Rh"}}, "at_the_top": {"bonds_to_the_slab_Å": {"C5–Rh(s)": [2.45], "H6–Rh(s)": [1.65]}, "own_bonds_Å": {"C1–C5": 1.52, "C5–C7": 1.51, "C5–O11": 1.4}, "bader_charge_e": -0.09, "bader_charges_e": {"C1": 0.02, "C5": 0.44, "C7": 0.02, "O11": -1.08}, "work_function_eV": {"the_layer_alone": 3.09, "with_it": 3.17}, "wavenumbers_cm-1": "882i 70 89 107 127 171 221 261 311 359 409 437 448 483 801 925 961 980 1049 1103 1189 1293 1335 1347 1400 1409 1423 1437 1761 2842 2906 2953 3001 3005 3045 3202", "to_the_nearest_spectators_Å": ["H12–H(l) 2.13", "H8–H(l) 2.19", "H2–H(l) 2.27"], "structure_Å": "C1 0.00 0.00 3.26; H2 -0.43 0.99 3.06; H3 -0.74 -0.76 2.99; H4 0.23 -0.09 4.34; C5 1.29 -0.16 2.48; H6 0.34 -0.20 1.21; C7 2.26 0.94 2.86; H8 1.86 1.92 2.57; H9 3.24 0.81 2.38; H10 2.40 0.92 3.96; O11 1.80 -1.44 2.73; H12 2.53 -1.59 2.07; Rh(s) 1.47 0.10 0.05; H(l) 4.02 -2.70 3.10; H(l) 3.73 2.98 2.18; H(l) -2.68 0.68 3.12"}}, "notes": ["CH3CH(CH3)OH* is bound differently on the clean face (O to 1 Rh), so the two faces' values are of unlike states.", "Some of the clean face's values are from a cell of another width.", "In RPBE the reactant lies above the free molecule at this structure, so barriers and rates from that state mean little there."], "doubts": ["The barrier to getting through the layer from the gas has no estimate here, and may be what limits this step."], "run_times": ["a search for a fragment's layers with the learned potential PET-MAD (220 atoms): 6,507 s on 16 vCPUs (AMD EPYC).", "anneals by molecular dynamics, and relaxations with a learned potential, and not DFT (160 atoms): 91 s on one shared H100.", "relaxations with a learned potential, and not DFT (160 atoms): 2 s on one shared H100.", "rev-vdW-DF2 relaxation of a slab in our DFT code, 4 runs (160 atoms): 304 to 665 s each on 16 vCPUs (AMD EPYC).", "rev-vdW-DF2 single point on a slab in our DFT code, with a search for lower electronic states, 3 runs (160 to 172 atoms): 145 to 1,891 s each on 16 vCPUs (AMD EPYC, Intel Xeon).", "a search for a fragment's poses with the learned potential PET-MAD (112 atoms): 1,099 s on 16 vCPUs (AMD EPYC).", "a search for a step's saddles with the learned potential PET-MAD, 2 runs (112 to 172 atoms): 1,420 to 3,155 s each on 16 vCPUs (AMD EPYC, Intel Xeon).", "a search for a fragment's poses among spectators with the learned potential PET-MAD (172 atoms): 985 s on 16 vCPUs (AMD EPYC).", "rev-vdW-DF2 search for a saddle and its ends in our DFT code, with the learned potential PET-MAD choosing the steps (172 atoms): 2,552 s on 16 vCPUs (Intel Xeon).", "r²SCAN+rVV10 single point on a slab in our DFT code, with a search for lower electronic states, 2 runs (160 to 172 atoms): 426 to 466 s each on 16 vCPUs (AMD EPYC, Intel Xeon).", "optB88-vdW single point on a slab in our DFT code, with a search for lower electronic states, 2 runs (160 to 172 atoms): 123 to 143 s each on 16 vCPUs (AMD EPYC).", "RPBE single point on a slab in our DFT code, with a search for lower electronic states, 2 runs (160 to 172 atoms): 135 to 175 s each on 16 vCPUs (AMD EPYC, Intel Xeon).", "rev-vdW-DF2 force constants of an adsorbate by finite differences in our DFT code, 2 runs (172 atoms): 1,380 to 3,969 s each on 16 vCPUs (AMD EPYC, Intel Xeon)."]}